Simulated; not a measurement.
{"formula": "RbAlSiO4", "space_group": "Pna2_1", "property": "Seebeck coefficient against doping and temperature", "of": {"carriers": "holes"}, "method": {"name": "Boltzmann equation at a constant relaxation time, on HSE06's bands with spin–orbit coupling, as our own script fitted them to its levels and r²SCAN's", "program": "The DFT code and BoltzTraP2 26.3.1", "known_error": "In our only tests with gaps over 1 eV in r²SCAN, on three oxides and TiCoSb, whose gaps reach 2.2 eV, it fell short of all 14 measured coefficients, typically by a third. Our checks add no k-points between the lines that a note describes, so a value can occasionally be off by several times what they show, above all where many bands cross near an edge, as in a supercell."}, "notes": ["Each mass is that of one parabolic band with as many holes and the same conductivity or Seebeck coefficient.", "The values without an axis are for grains of all orientations side by side.", "While one sign of carrier conducts, the coefficient depends on how the relaxation time changes with energy, and not on its length. The second set of values has scattering in proportion to the density of states, which in doped crystals missed measurements by more, nearly always falling short, and sometimes had the wrong sign.", "Doping only moves the Fermi level in the static crystal's bands, which is crude at 10²¹ per cm³. Phonon drag and polarons are left out, and whether the crystal can be so doped or so heated isn't calculated.", "The remaining notes are on the crystal's structure and ground state.", "The gap in r²SCAN is typically 20 to 30% too narrow, by our tests."], "caution": "Some of these results are doubtful; see the notes after them.", "values": {"net_doping_per_cm3": [1e+18, 1e+19, 1e+20, 1e+21], "seebeck_coefficient_microvolt_per_K": {"300 K": [691, 493, 298, 126], "600 K": [773, 575, 377, 184], "900 K": [810, 612, 414, 217]}, "seebeck_coefficient_with_scattering_by_density_of_states_microvolt_per_K": {"300 K": [628, 430, 235, 70], "600 K": [724, 525, 328, 144], "900 K": [778, 580, 382, 191]}, "seebeck_coefficient_by_axis_microvolt_per_K": {"a": {"300 K": [705, 507, 312, 142], "600 K": [787, 589, 391, 196], "900 K": [817, 619, 420, 222]}, "b": {"300 K": [658, 460, 263, 76], "600 K": [718, 520, 321, 122], "900 K": [756, 558, 360, 161]}, "c": {"300 K": [688, 490, 294, 116], "600 K": [776, 578, 380, 192], "900 K": [850, 652, 455, 267]}}, "conductivity_over_relaxation_time_1e18_per_ohm_m_s": {"300 K": [0.0076, 0.076, 0.74, 6.3], "600 K": [0.0055, 0.055, 0.54, 4.9], "900 K": [0.0043, 0.043, 0.43, 4.0]}, "conductivity_over_relaxation_time_by_axis_1e18_per_ohm_m_s": {"a": {"300 K": [0.015, 0.15, 1.5, 14], "600 K": [0.012, 0.12, 1.2, 12], "900 K": [0.01, 0.1, 1.0, 9.6]}, "b": {"300 K": [0.0063, 0.063, 0.6, 4.1], "600 K": [0.0032, 0.031, 0.31, 2.3], "900 K": [0.0019, 0.019, 0.19, 1.5]}, "c": {"300 K": [0.0013, 0.013, 0.13, 1.1], "600 K": [0.00094, 0.0094, 0.092, 0.82], "900 K": [0.0008, 0.008, 0.08, 0.76]}}, "fermi_level_below_the_valence_band_top_eV": {"300 K": [-0.15, -0.09, -0.02, 0.06], "600 K": [-0.35, -0.23, -0.11, 0.02], "900 K": [-0.58, -0.4, -0.22, -0.03]}, "conductivity_mass_in_electron_masses": {"300 K": [3.7, 3.7, 3.8, 4.5], "600 K": [5.1, 5.1, 5.2, 5.8], "900 K": [6.6, 6.6, 6.6, 7.1]}, "seebeck_mass_in_electron_masses": {"300 K": [4.6, 4.6, 4.7, 4.8], "600 K": [4.4, 4.4, 4.4, 4.2], "900 K": [3.9, 3.9, 3.9, 3.7]}, "highest_power_factor_over_relaxation_time_1e10_W_per_m_K2_s": {"300 K": 10, "600 K": 17, "900 K": 19}, "doping_at_that_power_factor_per_cm3": {"300 K": 6e+20, "600 K": 1e+21, "900 K": 1e+21}, "seebeck_coefficient_at_that_power_factor_microvolt_per_K": {"300 K": 156, "600 K": 184, "900 K": 217}, "gap_of_these_bands_eV": 6.25}, "structure": {"cell": {"a": 8.756, "b": 9.209, "c": 5.324}, "sites": [["Rb", "4a", 0.0011, 0.2065, 0], ["Al", "4a", 0.1875, 0.5832, 0.0196], ["Si", "4a", 0.1934, 0.416, 0.52], ["O", "4a", 0.0097, 0.415, 0.5184], ["O", "4a", 0.2423, 0.9595, 0.743], ["O", "4a", 0.2429, 0.0337, 0.2237], ["O", "4a", 0.2476, 0.7564, 0.1024]], "relaxed_in": "r²SCAN", "starting_structure": "a calculated one from the Materials Project"}, "ground_state": {"method": "r²SCAN", "program": "dft", "energy_above_hull_meV_per_atom": 0, "magnetic_order": "none"}, "notes_on_the_results": {"notes": ["The bands are r²SCAN's, corrected by a fit to HSE06's own levels at 36 k-points. Near the edges the fit misses a point that is left out of it by about 1 meV, on average.", "The bands have a gap of 6.25 eV, against a gap of 5.19 eV in r²SCAN with spin–orbit coupling.", "Within 0.3 eV of their top, the valence bands have maxima at Γ (one valley), at the zone-boundary point k = (0, 0, 0.5) (one valley, 0.08 eV lower), at the zone-boundary point k = (0.5, 0.5, 0) (one valley, 0.26 eV lower), at the zone-boundary point k = (0.5, 0, 0) (one valley, in one spin–orbit branch, 0.26 eV lower) and further off at other points. Here k is in the reciprocal axes of the conventional cell. Valleys with a barrier of under 15 meV between them count as one. Where the coupling parts the spins, a valley that is named for a point may lie beside it. Where two bands cross, the interpolation can make the crossing look like a valley.", "The sums count the calculated bands' states within 1.2 eV of the band edges, with BoltzTraP2's limit on the Fermi function's argument (fd._FD_XMAX) set to 60. For the second set, our script finds the mean squared velocity at each energy in bins of 0.005 meV, on up to eight randomly shifted k-meshes.", "BoltzTraP2 interpolated the bands from 344 k-points that symmetry leaves distinct, and misses further points near the edges by about 1 meV. The crystal's lattice planes lie up to 9.2 Å apart, so each k-point near a band edge was put on a line of 12 across the zone, at right angles to those planes. As a check, the sums were repeated with lines of half as many, and with a Fourier series that is smoother from one line to the next, each time with other random shifts. That changes the given tables of Seebeck coefficients and conductivities by 3% or less, with a coefficient's size taken as at least 86 μV/K and at most 500.", "The highest power factor is sought among the dopings of 10¹⁷ to 10²¹ per cm³ that give the coefficient the carriers' own sign, and leave the Fermi level within 0.5 eV of the gap. At 600 and 900 K it is still rising at one of those limits."]}, "run_times": {"this_property": ["r²SCAN+SOC single point with band energies, 5 runs (28 atoms, 24 k-points): from 24 s (bands at 6 k-points) to 80 s (bands at 53 k-points) on 16 vCPUs (AMD EPYC), summing to 4.8 min.", "Gaussian-process model of a hybrid's correction to the bands, 3 runs: 1 to 2 s each on 4 vCPUs (Intel Xeon), summing to 4 s.", "HSE06+SOC single point with band energies, 2 runs (28 atoms, 8 k-points, light settings): 2.3 min (bands at 12 k-points) and 3.0 min (bands at 18 k-points) on 32 vCPUs (AMD EPYC).", "r²SCAN+SOC single point with band energies, 3 runs (28 atoms, 24 k-points, bands at 73 k-points): 5.0 to 5.6 min each on 16 vCPUs (Intel Xeon), summing to 16 min.", "BoltzTraP2, band interpolation and Boltzmann transport, 3 runs (28 atoms, 28 bands): from 30 s to 34 s (both of those: 344 irreducible k-points) on 4 vCPUs (AMD EPYC), summing to 98 s.", "BoltzTraP2, band interpolation and search for valleys (28 atoms, 28 bands, 131 irreducible k-points): 3 s on 4 vCPUs (AMD EPYC).", "Together these used 8.4 vCPU-hours."]}}